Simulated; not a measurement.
{"property": "binding of a point defect to a dislocation", "host": "SiC", "host_structure": "4H", "dislocation": "basal 90° Shockley partial", "burgers_vector": "1/3⟨1-100⟩, 1.78 Å long", "line": "⟨11-20⟩", "glide_plane": "(0001)", "core": "Si core", "form": "glide set, with the single-period reconstruction, which in r²SCAN lies 0.08 eV/Å above the lowest form found", "defect": "Ta in place of Si", "series": ["Substitutes for Si, and its vacancy, at the basal 90° Shockley partial (Si core; single period) in 4H-SiC, by defect", "Ta in place of Si at the dislocations of 4H-SiC, by dislocation"], "definition": "The defect's energy in the perfect crystal less that at its best place found at the core, each over the same cell without it, so that a positive value means attraction. The defect is defined by the atoms added and removed, and may take any shape. The main value has the Fermi level at the middle of each method's own gap, and on each side the charge that HSE06 makes stable there, among those found. The cores' own bands keep their filling.", "cell": "A periodic cell of 896 atoms, 12.3 Å long along the line, has two straight dislocations of opposite sign, joined by a ribbon of single Shockley stacking fault. Each lies 19 Å from the nearest other, and the cell was strained to cancel its mean stress, except along the line. The two cores are chemically unlike. One dislocation takes the defect.", "method": "Plane-wave PAW DFT in our DFT code, at 0 K, with no vibrations or spin–orbit coupling. Every run has a cutoff of 330 eV (the middle of its fade, and below the program's default for many elements) and Gaussian smearing of 0.01 eV. r²SCAN relaxed the structures, at its own lattice. The values in HSE06 and a dielectric-dependent r²SCAN hybrid (15.1% exact exchange, which is 1/ε∞ in r²SCAN) are single points on those. Each supercell's energy follows our DFT code's search for lower electronic states, magnetic ones included. The reference is a perfect supercell of 896 atoms with the same length along the line. Forces are under 0.02 eV/Å, at the k-point (¼, ¼, ¼). Charged cells have Kumagai and Oba's correction, with r²SCAN's static permittivity (a mean of 10.0), and the two cells are aligned by the potential at the atoms farthest from the cores. A charge counts only where our own test finds its carriers bound to the defect, and not spread through the cell or along a core. A carrier that only a hybrid's own relaxation would trap is missed.", "search": "At the core the learned potential PET-MAD made 57 relaxations, from unlike sites and from random leaps. At each charge of the main search another learned potential relaxed 34 starts. DFT relaxed 17 structures: the lowest of those and some sites picked for their strain or bonding, and at other charges its own lowest. The perfect crystal was searched likewise, with 6 in DFT.", "known_errors": "This kind of calculation missed its small check against measurements. In Si, r²SCAN binds neutral O 44% and neutral B 90% more strongly than measured, and neutral Au 53% more weakly, though measurements average over sites. A weaker check of sites, mostly against images of nitride alloys, passed with 9 of 10: in eight cases in GaN, AlN and diamond (four from one experiment) r²SCAN puts the solute on the observed side of the core, as its size alone would, and in GaN it picks the dislocation that gathers more Al, but not the one that gathers more Mg. Binding energies in other hosts, and the charge levels, are unchecked. In 15 repeats, a cell with 1.8 times the atoms changed r²SCAN's binding by 0.025 eV (3%) on average, and by up to 0.08 eV (20%) for a charged dopant in GaAs. In 5, a longer line changed it by 0.016 eV (1%) on average. In 29 random cases, two searches from different seeds, one twice as wide and neither with exchanges of atoms, gave main values within 0.05 eV in 25. For a vacancy and an interstitial in SiC they differed by 0.6 and 0.7 eV (19 and 66%). In 6 cases the energy at some charge differed by over 0.1 eV, so the other charges and the levels are less sure. On 67 bindings in 14 semiconductors, r²SCAN in VASP differed by 0.024 eV (2%) on average, and at most by 0.18 eV (43%), for Cu in InP. That leaves out five in which VASP ended in another spin state, and those in which it gave no value. In 58 tests of r²SCAN, PBEsol and RPBE on small cells, these settings gave forces within 0.5% of those at 600 eV with the default cores.", "charge": {"at_the_core": 1, "in_the_perfect_crystal": 1}, "binding_energy_eV": {"r²SCAN": 0.83, "HSE06": 0.82, "dielectric-dependent r²SCAN hybrid": 0.85}, "agreement": "All find attraction. They span 0.03 eV, or 4% of their mean size.", "by_charge": {"+2": {"r²SCAN at the core": "4 C at 2.02–2.13 Å, 1.0 μB, but not stable while the clean core is neutral, so the core itself may hold these carriers", "r²SCAN in the perfect crystal": "not calculated"}, "+1": {"r²SCAN at the core": "4 C at 2.03–2.13 Å, 0.0 μB", "r²SCAN in the perfect crystal": "4 C at 2.02–2.03 Å, 0.0 μB", "binding_eV": {"r²SCAN": 0.83, "HSE06": 0.82}}, "0": {"r²SCAN at the core": "4 C at 2.05–2.11 Å, 1.0 μB", "r²SCAN in the perfect crystal": "4 C at 2.03–2.11 Å, 1.0 μB", "binding_eV": {"r²SCAN": 1.41, "HSE06": 1.32}}, "−1": {"r²SCAN at the core": "4 C at 2.02–2.15 Å, 0.0 μB", "r²SCAN in the perfect crystal": "4 C at 2.07–2.19 Å, 2.0 μB, and metastable, as freeing carriers to a band gains 0.10 eV"}, "−2": {"r²SCAN at the core": "3 C at 2.04–2.11 Å, 1.0 μB, but not stable while the clean core is neutral, so the core itself may hold these carriers", "r²SCAN in the perfect crystal": "not calculated"}}, "charge_levels": {"about": "Transitions between the charges that count, in eV above the perfect crystal's valence edge, so with no shallow, hydrogen-like ones. HSE06 has only the charges that r²SCAN makes stable in or near its gap, at the core or in the crystal. The core's are given only within the window in which the clean core stays neutral, as judged by the clean array's bands and by opening a bond to trap two carriers.", "r²SCAN": {"crystal's_gap": 2.61, "in_the_perfect_crystal": {"+1/0": 2.18}, "window": [0.51, 2.07], "at_the_core": {"+1/0": 1.6, "0/−1": 1.82}, "binding_eV_with_the_Fermi_level_at_the_window's_ends": [0.83, 1.56]}, "HSE06": {"crystal's_gap": 3.14, "in_the_perfect_crystal": {"+1/0": 2.51, "0/−1": 3.13}, "window": [0.76, 2.61], "at_the_core": {"+1/0": 2.01, "0/−1": 2.28}, "binding_eV_with_the_Fermi_level_at_the_window's_ends": [0.82, 1.65]}}, "by_place": {"about": "r²SCAN's binding at each unlike place that it relaxed, with the charge 0 there and in the perfect crystal. It leaves out 2 where the defect didn't hold that charge or the other dislocation changed, which may be lower. The crystal has hexagonal and cubic sites, and the reference is the lower, so a place of the other sort includes their difference.", "columns": ["x from the core's middle (Å)", "y", "the clean site's volume (% over the crystal's)", "nearest atoms", "binding (eV)"], "rows": [[1.4, -1.8, 6.4, "4 C at 2.05–2.11 Å", 1.41], [-1.5, -1.8, 6.2, "4 C at 2.02–2.15 Å", 1.35], [0.8, 0.4, 10.5, "3 C at 1.99–2.15 Å", 1.2], [-0.8, 0.8, 13.2, "3 C + 1 Si at 2.00–2.44 Å", 0.93]]}, "structures_in_r²SCAN": {"about": "Of the main states. Atoms are given in Å from the guest, with z along the line, and at the core y normal to (0001). The crystal's nearest neighbours are 1.89 Å apart. A Löwdin charge depends on its basis, and suits only a comparison of the two places.", "clean_core": {"period_ang": 3.08, "in_6.16_ang_of_line": {"rings_of_3_4_5_or_7_atoms": {"5": 2, "7": 6}, "atoms_without_their_four_usual_neighbours": {"Si bonded to 3 C and 1 Si": 4}}, "shortest_and_longest_bonds_ang": {"Si–C": [1.84, 2.02], "Si–Si": [2.39, 2.39]}, "least_and_greatest_bond_angle_deg": [95, 134]}, "at_the_core": {"ang_from_the_core's_middle": 2.4, "side": "away from the extra half-plane (stretched)", "clean_site's_Voronoi_volume_percent_over_the_crystal's": 6.2, "clean_site's_neighbours": {"C": 4}, "electron's_potential_energy_at_the_clean_site_over_the_far_atoms'_eV": -0.28, "nearest_atoms": "4 C at 2.03–2.13 Å", "ang_off_its_site": 0.09, "host_atoms_that_moved_over_0.3_bonds": 0, "Lowdin_charge_e": 1.28, "moment_added_to_the_cell_muB": 0.0, "charge_correction_eV": 0.08, "atoms": ["Ta 0.00 0.00 0.00", "C -1.03 -0.66 -1.62", "C -1.03 -0.66 1.62", "C -0.54 1.96 0.18", "C 2.05 -0.55 -0.15", "Si 0.31 2.65 -1.34", "Si -0.88 -2.56 1.52", "C 0.09 -3.11 -0.05", "Si -0.08 0.05 3.11", "Si -0.07 0.04 -3.12", "Si -0.87 -2.57 -1.60", "Si 1.94 -2.50 -0.10", "Si 0.32 2.67 1.77", "Si -2.88 -0.04 1.55", "Si -2.88 -0.04 -1.55", "Si 2.98 0.05 1.37"]}, "in_the_perfect_crystal": {"nearest_atoms": "4 C at 2.02–2.03 Å", "ang_off_its_site": 0.06, "host_atoms_that_moved_over_0.3_bonds": 0, "Lowdin_charge_e": 1.27, "moment_added_to_the_cell_muB": 0.0, "charge_correction_eV": 0.08, "atoms": ["Ta 0.00 0.00 0.00", "C 0.97 -0.61 1.66", "C 0.97 -0.61 -1.66", "C -1.92 -0.61 0.00", "C 0.00 2.03 0.00", "C 0.00 -3.05 0.00", "Si 0.91 -2.50 1.57", "Si 0.91 -2.50 -1.57", "Si -1.82 -2.50 0.00", "Si 0.00 0.07 3.13", "Si 0.00 0.07 -3.13", "Si -2.71 0.07 1.57", "Si -2.71 0.07 -1.57", "Si 2.72 0.07 -1.56", "Si 2.72 0.07 1.56", "Si -0.90 2.60 1.56", "Si -0.90 2.60 -1.56", "Si 1.81 2.60 0.00"]}}, "run_times": ["r²SCAN relaxation of the host alone in the dipole's cell, with a search for lower electronic states, in our DFT code (896 atoms): 529 s on 32 vCPUs (AMD EPYC).", "a search of a defect's sites and shapes, with the learned potential PET-MAD, 2 runs (896 atoms): 259 to 328 s each on 16 vCPUs (AMD EPYC).", "r²SCAN relaxation of the defect in the dipole's cell, with a search for lower electronic states, in our DFT code, 17 runs (896 atoms): 53 to 91 s each on one H100.", "relaxations with a learned potential, and not DFT, 8 runs (896 atoms): 7 to 18 s each on one shared H100.", "HSE06 single point of the defect in the dipole's cell, with a search for lower electronic states, in our DFT code, 5 runs (896 atoms): 68 to 111 s each on one H100.", "HSE06 single point of the host alone in the dipole's cell, with a search for lower electronic states, in our DFT code (896 atoms): 61 s on one H200.", "r²SCAN relaxation of carriers that the clean core traps, in the dipole's cell, with a search for lower electronic states, in our DFT code, 2 runs (896 atoms): 951 to 1,239 s each on 32 vCPUs (AMD EPYC).", "HSE06 single point of carriers that the clean core traps, in the dipole's cell, with a search for lower electronic states, in our DFT code (896 atoms): 58 s on one H100.", "dielectric-dependent r²SCAN hybrid single point of the defect in the dipole's cell, with a search for lower electronic states, in our DFT code (896 atoms): 90 s on one H100.", "dielectric-dependent r²SCAN hybrid single point of the host alone in the dipole's cell, with a search for lower electronic states, in our DFT code (896 atoms): 83 s on one H100.", "r²SCAN relaxation of the host alone in the perfect supercell, with a search for lower electronic states, in our DFT code (896 atoms): 455 s on 32 vCPUs (AMD EPYC).", "r²SCAN relaxation of the defect in the perfect supercell, with a search for lower electronic states, in our DFT code, 6 runs (896 atoms): 40 to 279 s each on one H100.", "HSE06 single point of the defect in the perfect supercell, with a search for lower electronic states, in our DFT code, 3 runs (896 atoms): 68 to 144 s each on one H100.", "HSE06 single point of the host alone in the perfect supercell, with a search for lower electronic states, in our DFT code (896 atoms): 61 s on one H200.", "dielectric-dependent r²SCAN hybrid single point of the defect in the perfect supercell, with a search for lower electronic states, in our DFT code (896 atoms): 91 s on one H100.", "dielectric-dependent r²SCAN hybrid single point of the host alone in the perfect supercell, with a search for lower electronic states, in our DFT code (896 atoms): 88 s on one H100."]}